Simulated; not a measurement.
{"formula": "Pt5Al3", "space_group": "Pbam", "property": "Bader charges", "method": {"name": "r²SCAN, with Bader's analysis of the density", "program": "our DFT code", "known_error": "In our tests on over 100 crystals, our DFT code's and VASP's mean charges of an element differed by 0.01 e in the median, and by about 0.3 e at most, in perchlorates, where our DFT code's match a calculation with all the electrons."}, "notes": ["Sites are numbered by element in the order of the structure's list, and are given only where an element's atoms differ by 0.05 e or more.", "A Bader charge is not an oxidation state: in a salt it's usually smaller, and in an alloy it also counts how the atoms share the space.", "Our own script averages the atoms' charges, and gives any maximum of the density on a bond between two like atoms of a non-metal or metalloid to those atoms.", "Electrons between the atoms, as in an electride, count as an atom's unless the density has a maximum there.", "The values leave out spin–orbit coupling."], "values": {"mean_charges_e": {"Pt": -1.31, "Al": 2.19}, "charges_of_unlike_sites_e": {"Pt1": -1.22, "Pt2": -1.26, "Pt3": -1.41, "Al1": 2.24, "Al2": 2.17}, "mean_basin_volumes_Å3": {"Pt": 20.3, "Al": 4.8}}, "structure": {"cell": {"a": 5.423, "b": 10.798, "c": 3.97}, "sites": [["Pt", "2a", 0, 0, 0], ["Pt", "4g", 0.0692, 0.2686, 0], ["Pt", "4h", 0.2077, 0.6073, 0.5], ["Al", "2c", 0, 0.5, 0], ["Al", "4h", 0.1834, 0.8606, 0.5]], "relaxed_in": "r²SCAN", "starting_structure": "a calculated one from the Materials Project"}, "ground_state": {"method": "r²SCAN", "program": "our DFT code", "energy_above_hull_meV_per_atom": 0, "magnetic_order": "none"}, "run_times": {"this_property": ["Our DFT code, r²SCAN single point with Bader charges (16 atoms, 378 k-points): 19 s on 16 vCPUs (AMD EPYC)."]}}